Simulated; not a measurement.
{"formula": "NbW2Mo3", "space_group": "Imma", "property": "orbital make-up of the electronic states", "method": {"name": "r²SCAN, with Löwdin's projections of the states", "program": "our DFT code", "known_error": "In our tests on 61 crystals, our DFT code and VASP agreed within 0.05 eV on a centre and 1 point on a share nine times in ten, but another choice of orbitals often changes a share by 10 to 60% of itself, and typically moves a centre by 0.1 eV, or by 0.3 for an early metal's d and 0.7 for a metal's p."}, "notes": ["Our DFT code projects the states on free atoms' orbitals, made orthogonal by Löwdin's method, and our own script averages over energy, so counts and shares are approximate.", "A shell's centre is the mean energy of the middle 80% of its filled states, over all its element's atoms, and its marks are the means around their 10% and 90% points. Its count includes its share of the bonds, so a formally empty shell has one too.", "Energies are from the Fermi level, and states are counted down to −17 eV. A shell may have gaps between its marks, so its centre is a mean and needn't be a level. Weight in a distant band can pull a mark far out, and the centre too.", "Densities of states are of both spins, and are converged to about 5%, except beside narrow peaks and in dips. Those at the Fermi level are averaged over about 0.1 eV, so beside a steep edge they take in its tail.", "The rest of the states lies in shells that aren't named, such as most elements' outer s, or in no orbital, as between the atoms. Most metals' empty p shells aren't projected on, so their neighbours' counts and shares take in part of that weight.", "These states are calculated without spin–orbit coupling, which would split W 5d."], "structure": {"cell": {"a": 4.501, "b": 8.977, "c": 9.542}, "sites": [["Nb", "4e", 0, 0.25, 0.1649], ["W", "4e", 0, 0.25, 0.5028], ["W", "4e", 0, 0.25, 0.833], ["Mo", "4a", 0, 0, 0], ["Mo", "8h", 0, 0.0027, 0.6659]], "relaxed_in": "r²SCAN", "starting_structure": "a calculated one from the Alexandria database"}, "values": {"filled_shells": {"Nb 4d": {"electrons_per_atom": 4.2, "centre_eV": -2.47, "lower_mark_eV": -4.5, "upper_mark_eV": -0.9}, "W 5d": {"electrons_per_atom": 4.9, "centre_eV": -2.89, "lower_mark_eV": -4.8, "upper_mark_eV": -1.1}, "Mo 4d": {"electrons_per_atom": 5.2, "centre_eV": -2.75, "lower_mark_eV": -4.7, "upper_mark_eV": -1.0}}, "states_at_the_fermi_level_per_eV_per_atom": 0.43, "mean_states_per_eV_per_atom_in_ranges_from_the_fermi_level": {"−1.5 to 0 eV": 0.78, "−0.3 to 0 eV": 0.42, "0 to 0.3 eV": 0.47, "0 to 1.5 eV": 0.71}, "shares_at_the_fermi_level_percent": {"Mo 4d": 44, "W 5d": 25, "Nb 4d": 14, "the rest": 17}, "states_at_the_fermi_level_per_eV_per_atom_of_its_element": {"Nb 4d": 0.36, "W 5d": 0.33, "Mo 4d": 0.38}}, "ground_state": {"method": "r²SCAN", "program": "our DFT code", "energy_above_hull_meV_per_atom": 25, "magnetic_order": "none"}, "notes_on_the_results": {"notes": ["Within 1.5 eV of the Fermi level the density of states, per eV and atom and averaged over about 0.1 eV, is highest (1.54) at the lower end of that range. Within 1.5 eV of the Fermi level it is lowest (0.42) at −0.20 eV."]}, "run_times": {"this_property": ["Our DFT code, r²SCAN single point with density of states (12 atoms, 9×9×9 k-mesh, 16×16×16 k-mesh for the density of states): 70 s on 16 vCPUs (AMD EPYC)."]}}